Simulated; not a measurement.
{"property": "formation energy and charge levels of a defect in a 2D semiconductor or insulator", "host": "monolayer HfS₂ (1T)", "formula": "HfS2", "defect": "an adatom of P", "symbol": "P_ad", "series": ["Adatoms on monolayer HfS₂, with what is put in changing", "Monolayers with P as an adatom, with the host changing"], "method": "Plane-wave PAW DFT in our DFT code, on a free-standing monolayer that repeats only in its plane, with no symmetry and no vibrations. r²SCAN+rVV10 made 87 rough relaxations in a cell of 36 sites at one k-point, from different sites, remade bonds, random moves and net spins, and from the lowest neutral shapes among 120 relaxations in a learned potential. The search had no starts from the learned potential PET-MAD. In 3,051 other cases its starts gave a neutral form over 0.1 eV (4% of a typical gap) below the other first starts' in 1.0%, and such a form of another defect in 2.4%. That test covered only neutral states. r²SCAN+rVV10 relaxed the lowest few at each charge in the main cell of 108 sites at Γ, and HSE06, which has no dispersion here, relaxed the lowest few of those, and each charge's shape at the next. r²SCAN+rVV10 also tried HSE06's lowest. rev-vdW-DF2 relaxed only r²SCAN+rVV10's lowest, or failing that HSE06's. Each of these three functionals has its own lattice, which is held. Forces were brought under 0.025 eV/Å. The charges from −2 to +2 were tried. The screened hybrid is a single point on HSE06's structure. It is r²SCAN with a share of exact exchange that follows the sheet's calculated screening, from 10% at short range to 100% at long range. Spin–orbit coupling is only in the values that name it, which are single points with any moment along the normal. Each listed charge's lowest state in the main cell was tested by our DFT code's search for lower electronic states. A charged cell is corrected to a lone defect by our own form of the dielectric-slab correction (after Komsa and others, Phys. Rev. X 4, 031044), with r²SCAN+rVV10's static polarisabilities and the far atoms' potentials.", "lab_check_and_known_error": "This kind missed its lab check for levels, sites and ionisation energies, and passed it for the type of doping. The levels were measured by tunnelling in Mo and W dichalcogenides on substrates, while these sheets are free, and are themselves uncertain by 0.1 to 0.35 eV. With spin–orbit shifts added, HSE06's one-electron levels missed 21 measured depths by 0.30 eV on average (14% of the gap, against a mark of 10%), mostly by being shallower, and ordered 87% of clearly different pairs rightly. Its charge transition levels missed 12 by 0.29 eV (15%), the screened hybrid's by 0.27 (14%), and both ordered only 55% rightly. HSE06 had the measured type of doping in 24 of 26 cases, and the site, shape or spin in 10 of 14, some of them measured on thicker crystals, and two hosts' ionisation energies missed by 3% on average. Before doubtful measurements were set aside those were 25 of 29, 10 of 15 and, for three hosts, 6%. No formation energy was checked against a measurement. In r²SCAN+rVV10, and mostly in Mo and W dichalcogenides, a cell about twice as large moved formation energies and levels by 0.02 eV on average (under 1% of the mean energy or gap), though a shallow carrier's can move by 0.2. In that functional VASP repeated 49 formation energies to 0.02 eV on average (0.7% of their mean size), and 99 levels to under 0.01 eV (0.3% of the gap). In 59 cases from across this kind, a search with three times the starts found an HSE06 state that was over 0.1 eV lower (4% of a typical gap) at 10 of 195 charges, by up to 0.85 eV, though at none in a Mo or W dichalcogenide.", "definitions": "A defect counts as named while its guests stay near their sites and no other atom leaves its own by most of a bond. Other defects of the same atoms, such as swaps, weren't searched in full. Charge transition levels are thermodynamic, between the lowest shapes and spins found at each charge, and include the weakly screened energy of charging a sheet in vacuum. Of the band gaps, only the screened hybrid's and G₀W₀'s have that energy too, so a level just beyond another method's edge (a negative depth) can be inside a free sheet's gap. The screened hybrid's depths can be a few tenths of an eV too large, as its gap is mostly wider than G₀W₀'s and lacks spin–orbit coupling. A substrate or a dielectric would narrow the gap, and make donors and acceptors shallower. A carrier spreads over the cell if its mean weight on the outer half of the atoms is over 60% of that on all. A charge that is only such a carrier isn't counted, and a method that doesn't hold a charge has no value for its levels. A defect that is positive at mid-gap acts as a donor, and one that is negative as an acceptor, while a neutral one may still be a deep trap. There two charges are given where a level lies within 0.1 eV, and a neutral defect's spread carrier counts as given up. The screening length is 2π times the in-plane polarisability. One-electron levels are Kohn–Sham eigenvalues above that method's valence band, aligned by the far atoms with no charge correction. They're among the ten bands on either side of the last filled one, less those that spread over the cell. Without spin or spin–orbit coupling each holds two electrons. HSE06's solid reservoirs have r²SCAN+rVV10's cells, which are scaled to its own minimum unless they hold layers, chains or molecules. In a limit that is rich in one of the host's elements, the monolayer sets the other's, and no further compound is considered. A method in which the monolayer is unstable against its elements has no such limits. Heights count from the bent sheet, and nearest atoms are in Å from the defect's middle, with z along the normal. Moments are Hirshfeld's. A small v is a vacancy.", "notes": ["At the charge -2, r²SCAN+rVV10 didn't hold a further electron at the defect.", "The charge +3 wasn't tried, and may be stable too."], "host_values": {"lattice_constants_Å": {"HSE06": [3.649], "r²SCAN+rVV10": [3.633], "rev-vdW-DF2": [3.629]}, "bonds_in_HSE06_Å": {"Hf–S": [2.55]}, "band_gap_eV": {"HSE06": 2.18, "screened hybrid": 3.05, "r²SCAN+rVV10": 1.63, "rev-vdW-DF2": 1.22, "r²SCAN+rVV10 with spin–orbit coupling": 1.56, "G₀W₀ from r²SCAN, on HSE06's structure": 3.04}, "valence_band_from_the_vacuum_eV": {"HSE06": -7.06, "screened hybrid": -7.5, "r²SCAN+rVV10": -6.71, "rev-vdW-DF2": -6.52, "r²SCAN+rVV10 with spin–orbit coupling": -6.64}, "static_screening_length_in_r²SCAN+rVV10_Å": 101.8, "carriers_trapped_by_the_perfect_sheet": {"about": "In the same cells and methods, the sheet with no defect was searched for a pair of holes or of electrons that traps itself, from joined atoms and broken bonds, and in HSE06 for a single carrier, from a few distortions. A positive depth means that they are lower trapped than in the band, and a negative one that the state is metastable. No barrier to trapping was calculated, and none of this was checked against a measurement.", "states": [{"carriers": "two holes", "structure_in_HSE06": "Of the host's atoms, these have drawn together: S–S from 3.65 to 2.09 Å. Of the host's atoms, these have drawn apart: Hf–S from 2.55 to 3.66 Å (×2). The sheet bends by 0.2 Å across the cell.", "transition": "(+2/0)", "above_the_valence_band_eV": {"HSE06": -0.27, "screened hybrid": 0.06, "r²SCAN+rVV10": -0.7}}]}, "formation_energy_eV_per_formula_unit": {"HSE06": -5.32, "r²SCAN+rVV10": -5.21, "rev-vdW-DF2": -4.72}}, "formation_energy_when_neutral_eV": {"from black P": {"HSE06": 2.33, "r²SCAN+rVV10": 2.34, "rev-vdW-DF2": 2.19}}, "energy_released_as_the_free_neutral_atom_joins_the_sheet_eV": {"HSE06": 1.01, "r²SCAN+rVV10": 1.21, "rev-vdW-DF2": 1.45}, "charge_with_the_Fermi_level_at_mid_gap": {"HSE06": "+1", "screened hybrid": "+1", "r²SCAN+rVV10": "+1", "rev-vdW-DF2": "+1"}, "charges_stable_within_the_gap": {"HSE06": [2, 1, 0, -1], "screened hybrid": [2, 1, 0, -1]}, "charge_transition_levels": [{"transition": "(+2/+1)", "from_the_vacuum_eV": {"HSE06": -6.59, "screened hybrid": -6.58, "r²SCAN+rVV10": -6.56, "rev-vdW-DF2": -6.67, "r²SCAN+rVV10 with spin–orbit coupling": -6.56}, "above_the_valence_band_eV": {"HSE06": 0.46, "screened hybrid": 0.91, "r²SCAN+rVV10": 0.15, "rev-vdW-DF2": -0.15, "r²SCAN+rVV10 with spin–orbit coupling": 0.08}, "below_the_conduction_band_eV": {"HSE06": 1.72, "screened hybrid": 2.14, "r²SCAN+rVV10": 1.48, "rev-vdW-DF2": 1.37, "r²SCAN+rVV10 with spin–orbit coupling": 1.48}}, {"transition": "(+1/0)", "from_the_vacuum_eV": {"HSE06": -5.58, "screened hybrid": -5.69, "r²SCAN+rVV10": -5.65, "rev-vdW-DF2": -5.6, "r²SCAN+rVV10 with spin–orbit coupling": -5.64}, "above_the_valence_band_eV": {"HSE06": 1.47, "screened hybrid": 1.81, "r²SCAN+rVV10": 1.06, "rev-vdW-DF2": 0.92, "r²SCAN+rVV10 with spin–orbit coupling": 1.0}, "below_the_conduction_band_eV": {"HSE06": 0.71, "screened hybrid": 1.25, "r²SCAN+rVV10": 0.56, "rev-vdW-DF2": 0.31, "r²SCAN+rVV10 with spin–orbit coupling": 0.57}}, {"transition": "(0/-1)", "from_the_vacuum_eV": {"HSE06": -5.53, "screened hybrid": -5.5, "r²SCAN+rVV10": -5.49, "rev-vdW-DF2": -5.68, "r²SCAN+rVV10 with spin–orbit coupling": -5.48}, "above_the_valence_band_eV": {"HSE06": 1.53, "screened hybrid": 1.99, "r²SCAN+rVV10": 1.22, "rev-vdW-DF2": 0.84, "r²SCAN+rVV10 with spin–orbit coupling": 1.17}, "below_the_conduction_band_eV": {"HSE06": 0.65, "screened hybrid": 1.06, "r²SCAN+rVV10": 0.4, "rev-vdW-DF2": 0.39, "r²SCAN+rVV10 with spin–orbit coupling": 0.4}}], "agreement_of_the_methods": "HSE06, r²SCAN+rVV10 and rev-vdW-DF2 agree on the sign of the formation energy from the elements, and span 0.15 eV, or 6% of the largest. HSE06, screened hybrid, r²SCAN+rVV10 and rev-vdW-DF2 agree on its charge at mid-gap. From the vacuum, the 4 functionals' (+2/+1) levels span 0.11 eV, or 5% of HSE06's gap. From the vacuum, the 4 functionals' (+1/0) levels span 0.11 eV, or 5% of HSE06's gap. From the vacuum, the 4 functionals' (0/-1) levels span 0.19 eV, or 9% of HSE06's gap.", "states": [{"charge": 2, "method": "HSE06", "net_spin_μB": 1, "structure": "One P lies 1.39 Å beyond the sheet's outer plane of atoms, bridging two atoms, with 2 S at 2.14 Å and 1 Hf at 3.21 Å. The sheet bends by 0.2 Å across the cell.", "largest_moments_μB": ["P 0.66", "S 0.08", "S 0.08"], "Bader_charges_e": ["P +0.82"], "one_electron_levels_in_the_gap_eV": {"HSE06": ["0.08: up, filled, 61% on S, 32% on P, 7% on Hf", "1.94: down, empty, 41% on P, 35% on S, 24% on Hf"], "r²SCAN+rVV10 with spin–orbit coupling": ["0.04: filled", "1.31: empty"]}, "charge_correction_eV": 1.99, "nearest_atoms": ["P 0.00 0.00 2.69", "S 1.66 -0.21 1.36", "S -1.67 -0.21 1.37", "Hf 0.00 0.98 -0.36", "S 0.00 2.95 1.24", "S 0.00 -3.33 1.30"]}, {"charge": 1, "method": "HSE06", "net_spin_μB": 0, "structure": "One P lies 1.22 Å beyond the sheet's outer plane of atoms, bridging two atoms, with 2 S at 2.17 Å and 1 Hf at 2.59 Å.", "Bader_charges_e": ["P +0.42"], "one_electron_levels_in_the_gap_eV": {"HSE06": ["0.38: filled, 48% on S, 33% on P, 20% on Hf"], "r²SCAN+rVV10 with spin–orbit coupling": ["0.28 (×2): filled"]}, "charge_correction_eV": 0.5, "nearest_atoms": ["P 0.00 0.00 2.71", "S 1.76 -0.61 1.60", "S -1.76 -0.61 1.60", "Hf 0.00 0.79 0.25", "S 0.00 3.01 1.46", "S 0.00 -3.63 1.38"], "next_states_found": [{"higher_by_eV": {"HSE06": 0.41}, "net_spin_μB": 2, "structure": "One P lies 2.07 Å beyond the sheet's outer plane of atoms, in line with a site of S along the normal, with 1 S at 2.08 Å."}]}, {"charge": 0, "method": "HSE06", "net_spin_μB": 1, "structure": "One P lies 1.44 Å beyond the sheet's outer plane of atoms, with 1 S at 2.09 Å and 1 Hf at 2.61 Å. The sheet bends by 0.2 Å across the cell.", "largest_moments_μB": ["P 0.70", "S 0.10"], "Bader_charges_e": ["P +0.16"], "one_electron_levels_in_the_gap_eV": {"HSE06": ["0.32: up, filled, 39% on S, 38% on P, 22% on Hf", "0.46: up, filled, 57% on P, 34% on S, 9% on Hf", "0.48: down, filled, 39% on P, 36% on S, 25% on Hf"], "r²SCAN+rVV10 with spin–orbit coupling": ["0.23: filled", "0.37 (×2): filled"]}, "nearest_atoms": ["P 0.00 0.00 3.04", "S -1.36 -0.78 1.66", "Hf 0.71 0.42 0.56", "S 2.75 -0.72 1.64", "S 0.75 2.75 1.64"], "next_states_found": [{"higher_by_eV": {"HSE06": 0.43}, "net_spin_μB": 1, "structure": "One P lies 0.81 Å beyond the sheet's outer plane of atoms, with 1 S at 2.08 Å and 2 Hf at 2.68 Å. The sheet bends by 0.3 Å across the cell."}, {"higher_by_eV": {"HSE06": 0.44}, "net_spin_μB": 1, "structure": "One P lies 1.21 Å beyond the sheet's outer plane of atoms, bridging two atoms, with 2 S at 2.16 Å and 1 Hf at 2.59 Å."}]}, {"charge": -1, "method": "HSE06", "net_spin_μB": 0, "structure": "One P lies 0.88 Å beyond the sheet's outer plane of atoms, with 1 S at 2.10 Å and 2 Hf at 2.59 Å. The sheet bends by 0.4 Å across the cell.", "Bader_charges_e": ["P -0.22"], "one_electron_levels_in_the_gap_eV": {"HSE06": ["0.26: filled, 42% on S, 36% on P, 22% on Hf", "0.43: filled, 43% on S, 31% on P, 26% on Hf"], "r²SCAN+rVV10 with spin–orbit coupling": ["0.14 (×2): filled", "0.32 (×2): filled"]}, "charge_correction_eV": 0.46, "nearest_atoms": ["P 0.00 0.00 2.64", "S -1.70 1.00 1.90", "Hf -1.12 -1.31 0.71", "Hf 0.58 1.64 0.71", "S 0.87 -2.70 1.76", "S 2.78 0.61 1.76", "S 0.54 -0.30 -0.92", "Hf 2.49 -1.43 0.26"]}], "lowest_neutral_shapes_of_the_search": [{"method": "r²SCAN+rVV10, roughly, in the small cell", "above_the_lowest_eV": 0.0, "net_spin_μB": 1, "structure": "One P lies 1.42 Å beyond the sheet's outer plane of atoms, with 1 S at 2.09 Å and 1 Hf at 2.61 Å."}, {"method": "r²SCAN+rVV10, roughly, in the small cell", "above_the_lowest_eV": 0.48, "net_spin_μB": 1, "structure": "One P lies 0.78 Å beyond the sheet's outer plane of atoms, with 1 S at 2.09 Å and 2 Hf at 2.66 and 2.70 Å."}], "run_times": ["r²SCAN+rVV10 single point in our DFT code (36 atoms): 14 s on 4 vCPUs (AMD EPYC).", "r²SCAN+rVV10 rough relaxations of the search, up to eight in turn, in our DFT code, 16 runs (37 atoms): 97 to 1,529 s each on 4 vCPUs (AMD EPYC 9755).", "relaxations with a learned potential, and not DFT (37 atoms): 2 s on one shared H100.", "r²SCAN+rVV10 single point in our DFT code, 6 runs (108 to 109 atoms): 43 to 190 s each on 16 vCPUs (AMD EPYC, AMD EPYC 9755, Intel Xeon 6975P-C).", "r²SCAN+rVV10 relaxation in our DFT code, 10 runs (109 atoms): 136 to 827 s each on 16 vCPUs (AMD EPYC 9755).", "HSE06 single point in our DFT code (108 atoms): 17 s on one H200.", "HSE06 relaxation in our DFT code, 10 runs (109 atoms): 18 to 29 s each on one H100.", "HSE06 search for a lower electronic state in our DFT code, 4 runs (109 atoms): 35 to 54 s each on one H100.", "r²SCAN+rVV10 search for a lower electronic state in our DFT code, 4 runs (109 atoms): 358 to 1,032 s each on 16 vCPUs (AMD EPYC 9755, Intel Xeon Platinum 8375C).", "screened hybrid single point in our DFT code (108 atoms): 38 s on one H200.", "screened hybrid single point with a search for a lower electronic state in our DFT code, 4 runs (109 atoms): 44 to 91 s each on one H100.", "rev-vdW-DF2 single point in our DFT code (108 atoms): 30 s on 16 vCPUs (AMD EPYC).", "rev-vdW-DF2 relaxation with a search for a lower electronic state in our DFT code, 4 runs (109 atoms): 113 to 393 s each on 16 vCPUs (AMD EPYC 9755).", "r²SCAN+rVV10 spin–orbit single point in our DFT code (108 atoms): 22 s on one H100.", "r²SCAN+rVV10 spin–orbit single point with a search for a lower electronic state in our DFT code, 4 runs (109 atoms): 20 to 34 s each on one H100."]}